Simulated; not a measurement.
{"formula": "Ge2IF3", "space_group": "C222_1", "property": "relaxed structure and formation energy", "method": {"name": "r²SCAN+rVV10", "program": "dft"}, "notes": ["A learned potential took the relaxation's first steps, and DFT finished it. No distortion of lower symmetry was looked for, except any that an order of spins or orbitals brings, so the crystal may be unstable against one.", "The values with spin–orbit coupling rest on a further run, with no atom moved. All the others leave it out.", "The hull is built from a list of measured and predicted phases of these elements, in the same method. Most of those were relaxed by a learned potential and then loosely by DFT, which in a few left the potential's cell as it was.", "A label such as F1 counts that element's sites, in the structure's order.", "The gap of a halide in r²SCAN+rVV10 is typically 25 to 35% too narrow, by our tests.", "With spin–orbit coupling a gap in r²SCAN+rVV10 is usually too narrow, so it needn't be nearer the real one than the gap without."], "values": {"formation_energy_eV_per_atom": -1.697, "energy_above_hull_meV_per_atom": 46, "cohesive_energy_eV_per_atom": 3.74, "band_gap_eV": 3.24, "gap_is_direct": false, "least_direct_gap_eV": 3.32, "density_g_per_cm3": 4.51, "volume_Å3_per_atom": 20.2, "magnetic_order": "none", "formation_energy_with_spin_orbit_eV_per_atom": -1.692, "band_gap_with_spin_orbit_eV": 3.07, "least_direct_gap_with_spin_orbit_eV": 3.13, "dimensions_of_bonding": 3, "is_polar": false, "nearest_neighbours_Å": {"Ge–F": 1.87, "Ge–I": 3.1}, "neighbours": {"Ge": "3 F (1 at 1.87, 1 at 1.97 and 1 at 2.14 Å) and 2 I at 3.10 and 3.47 Å [1 more F at 3.08 Å]", "I": "4 Ge (2 at 3.10 and 2 at 3.47 Å)", "F1": "2 Ge at 1.97 Å (128° apart)", "F2": "2 Ge at 1.87 and 2.14 Å (136° apart)"}, "shortest_distances_of_other_pairs_Å": {"Ge–Ge": 3.53}, "lowest_mixture_of_other_formulas": [{"formula": "Ge3F8", "space_group": "P2_1/c", "share_of_atoms": 0.688, "formation_energy_eV_per_atom": -2.425, "structure_is_from": "the Materials Project"}, {"formula": "GeI2", "space_group": "R-3m", "share_of_atoms": 0.25, "formation_energy_eV_per_atom": -0.307, "structure_is_from": "the Materials Project"}, {"formula": "Ge", "share_of_atoms": 0.062}], "energy_above_that_mixture_meV_per_atom": 46}, "structure": {"cell": {"a": 4.451, "b": 12.866, "c": 8.464}, "sites": [["Ge", "8c", 0.1139, 0.1387, 0.0501], ["I", "4b", 0, 0.4869, 0.25], ["F", "4b", 0, 0.2062, 0.25], ["F", "8c", 0.0367, 0.2803, 0.5562]], "relaxed_in": "r²SCAN+rVV10", "before_relaxation": {"source": "a calculated one from the Alexandria database", "space_group": "C222_1", "cell": {"a": 4.758, "b": 13.237, "c": 8.718}, "sites": [["Ge", "8c", 0.1449, 0.1391, 0.0549], ["I", "4b", 0, 0.4925, 0.25], ["F", "4b", 0, 0.201, 0.25], ["F", "8c", 0.0461, 0.2719, 0.5614]]}}, "notes_on_the_results": {"notes": ["Through its 2 I and 3 F, Ge shares an edge with 1 Ge, and corners with 7 Ge (Ge–F/I–Ge 102 to 165°).", "The formation energy is relative to diamond Ge, solid I₂ and F₂ molecules.", "Another structure of this formula, one built by analogy in space group Cmcm, lies 42 meV per atom above the crystal.", "No moments survive from a start with parallel spins.", "The band gap is indirect, from the zone-boundary point k = (0, 1, 0) to a point near k = (0.49, 0.01, 0.01). The least direct gap lies at a point near k = (0.53, 0.11, 0). Here k is in the reciprocal axes of the conventional cell."], "on_the_method": {"known_error": "On compounds with a large volume per atom in our tests, it missed measured formation enthalpies by 0.06 eV per atom and volumes by 1.7% on average. Its competing phases and elements may have used any of our builds. Put on one zero, their energies agreed within 0.13 meV per atom in nine of ten, but about one magnetic run in fifty ended in another state."}}, "run_times": {"relaxation_and_ground_state": ["The learned potential PET-MAD, first guess at the structure, which DFT may not use (12 atoms): 10 s on 4 vCPUs (AMD EPYC).", "r²SCAN+rVV10 single point, 2 runs (12 atoms, 45 k-points): 5 s and 12 s (spin-polarised) on 4 vCPUs (AMD EPYC).", "r²SCAN+rVV10 relaxation (12 atoms, 45 k-points, 10 steps): 17 s on 4 vCPUs (AMD EPYC).", "r²SCAN+rVV10 relaxation (12 atoms, 144 k-points, 2 steps): 5 s on 16 vCPUs (AMD EPYC).", "r²SCAN+rVV10 single point with band energies, 2 runs (12 atoms, 45 k-points): 6 s (bands at 58 k-points) and 7 s (bands at 63 k-points) on 16 vCPUs (AMD EPYC).", "r²SCAN+rVV10 single point with band energies, 2 runs (12 atoms, 45 k-points): 7 s (bands at 10 k-points) and 13 s (bands at 44 k-points) on 4 vCPUs (AMD EPYC).", "r²SCAN+rVV10+SOC single point with band energies, 2 runs (12 atoms, 45 k-points): 8 s (bands at 11 k-points) and 13 s (with a search for the band edges over many further k-points) on 16 vCPUs (AMD EPYC).", "Together these used 15 vCPU-minutes."]}}